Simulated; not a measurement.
{"formula": "ZnIn2Te2Se2", "space_group": "C2", "property": "Pockels effect", "method": {"name": "r²SCAN perturbation theory for χ⁽²⁾, the Raman tensors and the Born charges, and r²SCAN+rVV10 finite displacements for the vibrations at Γ, in a clamped cell at 0 K and at low optical frequency", "program": "The DFT code, with our own scripts for combining those by Veithen, Gonze and Ghosez's formula", "known_error": "In our tests on three crystals whose gaps in r²SCAN are under 1.5 eV, CdSe's r was 0.9 times the measured one, GaAs's 1.4 times, and CuCl's had the wrong sign."}, "notes": ["r is in Voigt's notation, with x along a, y along b and z normal to both. Symmetry gives the entries that aren't listed, and all change sign in the inverted crystal.", "Each largest value is over all polarisations of the light and directions of the field. The field's sense, which isn't given, is the one that makes r positive, and its parts' signs follow that.", "A field E changes the refractive index n by −n³rE/2.", "The electrons' and the ions' parts are given for the six largest entries only.", "The values leave out spin–orbit coupling.", "The remaining notes are on the crystal's structure and ground state.", "Without spin–orbit coupling, a narrow gap in r²SCAN+rVV10 of a compound of Sb, Te, Hg or Tl can be too wide as well as too narrow.", "With spin–orbit coupling a gap in r²SCAN+rVV10 is usually too narrow, so it needn't be nearer the real one than the gap without."], "values": {"largest_r_pm_per_V": 6.96, "largest_n3r_pm_per_V": 166, "largest_n3r_over_the_permittivity_along_the_field_pm_per_V": 14.8, "of_the_largest_r": {"light_polarised": "at θ = 88° from z and φ = 153° from x", "field": "at θ = 89° from z and φ = 129° from x", "electrons_part_pm_per_V": 5.98, "ions_part_pm_per_V": 0.97, "clamped_permittivity_along_the_field": 11.3, "vibrations_that_give_most": [{"frequency_cm-1": 88, "part_pm_per_V": 1.83, "kinetic_energy": "46% on Te, 44% on In and 10% on Se"}, {"frequency_cm-1": 156, "part_pm_per_V": -0.69, "kinetic_energy": "72% on Te and 17% on Se"}, {"frequency_cm-1": 118, "part_pm_per_V": -0.63, "kinetic_energy": "62% on Se and 32% on Te"}]}, "of_the_largest_n3r": {"light_polarised": "at θ = 89° from z and φ = 160° from x", "field": "at θ = 89° from z and φ = 119° from x", "refractive_index": 2.886, "r_pm_per_V": 6.9, "electrons_part_pm_per_V": 5.63, "ions_part_pm_per_V": 1.28, "vibrations_that_give_most": [{"frequency_cm-1": 88, "part_pm_per_V": 2.3, "kinetic_energy": "46% on Te, 44% on In and 10% on Se"}, {"frequency_cm-1": 156, "part_pm_per_V": -0.88, "kinetic_energy": "72% on Te and 17% on Se"}]}, "r_pm_per_V": {"r12": -6.7, "r61": -5.3, "r43": 4.18, "r32": 3.76, "r22": -0.7, "r41": 0.56, "r63": 0.29, "r52": 0.25}, "electrons_parts_pm_per_V": {"r12": -5.0, "r61": -5.54, "r43": 3.37, "r32": 3.35, "r22": -0.48, "r41": 0.13}, "ions_parts_pm_per_V": {"r12": -1.7, "r61": 0.24, "r43": 0.82, "r32": 0.41, "r22": -0.22, "r41": 0.42}, "refractive_indices_for_light_polarised": {"along b": 2.758, "at θ = 1° from z and φ = 180° from x": 2.765, "at θ = 89° from z and φ = 0° from x": 2.904}}, "structure": {"cell": {"a": 8.342, "b": 11.852, "c": 5.961, "beta": 134.11}, "sites": [["Zn", "2a", 0, 0, 0], ["In", "2a", 0, 0.4974, 0], ["In", "2b", 0, 0.235, 0.5], ["Te", "4c", 0.2069, 0.8595, 0.4769], ["Se", "4c", 0.2457, 0.623, 0.9719]], "relaxed_in": "r²SCAN+rVV10", "starting_structure": "a calculated one from the Open Quantum Materials Database"}, "ground_state": {"method": "r²SCAN+rVV10", "program": "dft", "energy_above_hull_meV_per_atom": 17, "magnetic_order": "none"}, "notes_on_the_results": {"notes": ["The electrons' response keeps r²SCAN's own gap, which is about 1.1 eV on its k-mesh, though a mesh can miss the band edges. The cell is clamped, as above its acoustic resonances, so the part that a piezoelectric strain adds is left out.", "The ratio of n³r to the clamped permittivity along the field is largest for about the same light and field as n³r. That permittivity is 11.2."]}, "run_times": {"this_property": ["r²SCAN DFPT Raman tensors and χ⁽²⁾ with their ground state (7 atoms, 4×4×4 k-mesh, 539-point k-mesh for the density and further k-points of its own for the field's response): 24 min on 16 vCPUs (Intel Xeon).", "r²SCAN+rVV10 finite-difference Γ-point phonons with their ground state (7 atoms, 128 k-points): 63 s on 16 vCPUs (AMD EPYC).", "r²SCAN DFPT permittivity and Born charges with their ground state (7 atoms, 128 k-points, further k-points of its own for the field's response): 60 s on 16 vCPUs (AMD EPYC).", "Together these used 7.0 vCPU-hours."]}}